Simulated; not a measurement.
{"formula": "Ca2CoRu3Si4", "space_group": "P-4m2", "property": "electric field gradients and quadrupole couplings", "method": {"name": "r²SCAN", "program": "dft", "known_error": "In our tests on 74 crystals, 83 quadrupole couplings of various elements lay typically 10% from the measured ones, and within 25% four times in five, though small ones can be far off."}, "notes": ["The gradients are for atoms at rest. Vzz is the tensor's principal value of largest size. A coupling is the size of eQVzz/h, for the isotope's tabulated quadrupole moment Q (Stone, IAEA, INDC(NDS)-0833, 2021). A site's number counts its element's sites in the structure's order.", "The remaining notes are on the crystal's structure and ground state.", "r²SCAN puts the magnetic metals Cr, Fe and Co too low in energy beside many of their compounds, so one that has been made can seem unstable, most of all where that element is among its competing phases."], "caution": "Some of these results are doubtful; see the notes after them.", "values": {"sites": {"Ca": {"Vzz_1e21_V_per_m2": -3.13, "asymmetry": 0.08, "isotope": "43Ca", "quadrupole_coupling_size_MHz": 3.09, "highest_NQR_line_MHz": 0.662}, "Co": {"Vzz_1e21_V_per_m2": -2.33, "asymmetry": 0.0, "Vzz_axis": "along c", "isotope": "59Co", "quadrupole_coupling_size_MHz": 23.6, "highest_NQR_line_MHz": 5.07}, "Ru1": {"Vzz_1e21_V_per_m2": 3.03, "asymmetry": 0.0, "isotope": "101Ru", "quadrupole_coupling_size_MHz": 33.7, "highest_NQR_line_MHz": 10.1}, "Ru2": {"Vzz_1e21_V_per_m2": 9.97, "asymmetry": 0.0, "isotope": "101Ru", "quadrupole_coupling_size_MHz": 111, "highest_NQR_line_MHz": 33.3}, "Ru3": {"Vzz_1e21_V_per_m2": 10.3, "asymmetry": 0.0, "isotope": "101Ru", "quadrupole_coupling_size_MHz": 115, "highest_NQR_line_MHz": 34.4}, "Si1": {"Vzz_1e21_V_per_m2": 3.04, "asymmetry": 0.0}, "Si2": {"Vzz_1e21_V_per_m2": 2.27, "asymmetry": 0.91}}}, "structure": {"cell": {"a": 4.111, "c": 9.71}, "sites": [["Ca", "2g", 0, 0.5, 0.2481], ["Co", "1a", 0, 0, 0], ["Ru", "1b", 0.5, 0.5, 0], ["Ru", "1c", 0.5, 0.5, 0.5], ["Ru", "1d", 0, 0, 0.5], ["Si", "2g", 0, 0.5, 0.617], ["Si", "2g", 0, 0.5, 0.8861]], "relaxed_in": "r²SCAN", "starting_structure": "a calculated one, made by putting other elements into a structure from the Materials Project or the Crystallography Open Database and relaxing it with the learned potential PET-OMat"}, "ground_state": {"method": "r²SCAN", "program": "dft", "energy_above_hull_meV_per_atom": 19, "magnetic_order": "none"}, "notes_on_the_results": {"notes": ["By Löwdin's projections, Co's d orbitals hold 8.02 electrons, and dxy + dx²−y² − (dxz + dyz)/2 − dz² is −0.26, with z along the axis of Vzz. These counts move charge from anions to cations, so they compare only between sites with like neighbours, and to about 0.03 electron. A positive imbalance makes Vzz more positive, but uneven p orbitals, which aren't counted, often outweigh it.", "At Ca, Ru1, Ru2, Ru3, Si1 and Si2, a coarser mesh of k-points may change the gradient by up to a quarter, or by 0.04 × 10²¹ V/m² where it is small.", "Where the asymmetry is near 1, Vzz's sign and axis say little."]}, "run_times": {"this_property": ["r²SCAN single point with electric field gradients (10 atoms, 2,352 k-points): 23 s on 16 vCPUs (AMD EPYC).", "r²SCAN single point with electric field gradients (10 atoms, 1,152 k-points): 68 s on 4 vCPUs (AMD EPYC).", "r²SCAN single point (10 atoms, 576 k-points): 42 s on 4 vCPUs (AMD EPYC).", "Together these used 13 vCPU-minutes."]}}